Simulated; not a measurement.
{"material": "amorphous Al₆₁Ti₃₉ oxide", "family": "optical oxide films and glasses", "design": {"base": "Al", "second": "Ti", "second_percent": 39, "third": null, "third_percent": 0, "fourth": null, "fourth_percent": 0}, "nominal_atomic_percent": {"Al": 22.63, "O": 62.89, "Ti": 14.47}, "method": "One cell of this glass, which learned potentials quenched from the melt and DFT then relaxed. One cell's values scatter about the glass's. Springs kept the hot anions from pairing. So fast a quench leaves more disorder than a real glass has, and the composition may really crystallise or unmix. VASP then calculated the cells in r²SCAN+rVV10 at one k-point, without spin. A learned potential proposes how the ions follow a strain or a field, and directions in which it slides are pinned. That can leave one cell's modulus a fifth too high. The moduli are Voigt's averages, an upper bound. Neighbours are counted within 1.32 times the cation's usual distance to its three nearest anions, and their means are over the cations. The mean bond length averages each kind of bond's median. The formation energy is from the elements' crystals and molecules, with no correction. The electrons' responses are plain r²SCAN's. The spectrum is of independent electrons on a finer mesh, with the empty bands raised by HSE06's shift. Tauc's line is fitted where α is 30,000 to 200,000 per cm, and no gap is given where it ends well below the cells' lowest transitions. The index is at 633 nm, from ε∞ in a finite field, with that spectrum's dispersion.", "check_against_measurements": {"summary": "Against measurements on dense films and bulk glasses of oxides and oxynitrides, this method's mean error, and its root-mean-square error in a change, were: density 1% low and 5% (45 cases); Young's modulus 18% low and 21% (29 cases); index 1% high and 3% (34 cases); dielectric constant κ 3% low and 37% (76 cases); Tauc gap 13% low and 23% (31 cases, and 1 with no value). Over amorphous materials of all sorts, they were 1% high and 2% for 50 bond lengths, and 1% high and 13% for 53 coordination numbers. No formation energy or thermal conductivity was compared.", "properties": {"density": {"bar": "met", "least_change_taken_as_resolved": "12%"}, "Young's modulus": {"bar": "missed, with an error in a change of 21% (23% among films), against a bar of 11% and 64% for predicting no change", "least_change_taken_as_resolved": "26%"}, "refractive index": {"bar": "missed, with an error in a change of 4.1% among films, against a bar of 3.5% and 19% for predicting no change", "least_change_taken_as_resolved": "7%"}, "dielectric constant κ": {"bar": "missed, with an error in a change of 37% (45% among films), against a bar of 15% and 90% for predicting no change", "least_change_taken_as_resolved": "57%"}, "Tauc gap": {"bar": "missed, with an error in a change of 23%, against a bar of 9% and 39% for predicting no change", "least_change_taken_as_resolved": "26%"}, "mean bond length": {"bar": "missed, with an error in a change of 2.7% among films, against a bar of 2% and 22% for predicting no change", "least_change_taken_as_resolved": "4%"}, "mean coordination number": {"bar": "missed, with an error in a change of 13% (15% among films), against a bar of 10% and 69% for predicting no change", "least_change_taken_as_resolved": "17%"}}}, "atoms_in_the_cell": {"Al": 22, "O": 61, "Ti": 14}, "density_g_per_cm3": 3.419, "youngs_modulus_gpa": 137.852, "mean_coordination": 5.0, "mean_bond_length_angstrom": 1.873, "formation_energy_ev_per_atom": -3.247, "static_dielectric_constant": 14.056, "refractive_index": 1.958, "tauc_gap_ev": 4.269, "bulk_modulus_gpa": 102.176, "shear_modulus_gpa": 54.054, "electronic_dielectric_constant": 3.69, "hse06_gap_between_levels_at_gamma_ev": 4.063, "failures": [], "structure_from_the_learned_potential": {"cubic_cell_side_angstrom": 10.283, "positions_angstrom": {"Al": [[2.371, 2.607, 6.04], [8.326, 5.975, 4.206], [6.723, 8.283, 4.182], [0.721, 6.133, 2.416], [4.373, 8.878, 6.464], [4.904, 9.646, 1.507], [10.08, 1.595, 1.322], [1.691, 3.482, 1.882], [2.754, 5.819, 0.165], [10.067, 6.54, 9.791], [7.288, 2.433, 9.85], [9.656, 9.671, 9.666], [2.923, 1.291, 2.957], [9.785, 1.208, 7.107], [2.804, 3.246, 9.118], [4.001, 8.508, 8.995], [8.768, 4.263, 1.987], [6.331, 9.873, 9.034], [0.474, 9.264, 2.409], [9.201, 9.301, 5.215], [6.457, 3.897, 4.525], [1.158, 8.629, 7.689]], "O": [[3.442, 3.098, 2.676], [4.84, 9.67, 10.071], [6.428, 2.131, 1.103], [6.887, 7.061, 2.885], [9.179, 8.438, 1.929], [9.223, 2.771, 7.696], [8.075, 4.111, 0.32], [3.373, 3.984, 5.335], [5.24, 4.879, 3.511], [3.467, 6.09, 2.018], [0.93, 1.45, 6.092], [1.393, 1.785, 2.175], [9.906, 5.176, 8.693], [4.949, 4.771, 7.104], [4.37, 0.932, 2.032], [6.367, 2.846, 6.152], [8.43, 6.607, 0.135], [1.399, 6.724, 7.106], [8.957, 1.736, 10.094], [6.533, 1.299, 8.591], [9.574, 5.529, 5.393], [1.253, 7.693, 2.932], [7.838, 4.225, 3.473], [6.473, 3.774, 8.905], [0.098, 0.042, 8.243], [4.558, 8.331, 2.648], [1.017, 6.089, 0.664], [6.881, 5.508, 5.382], [2.825, 1.425, 4.718], [5.202, 0.263, 6.149], [3.464, 2.563, 7.502], [0.167, 8.089, 9.129], [0.474, 9.043, 6.083], [5.6, 7.912, 5.444], [7.889, 9.273, 9.751], [2.871, 9.179, 7.795], [1.516, 4.731, 3.119], [2.867, 5.021, 8.699], [10.24, 3.49, 1.278], [3.296, 7.368, 9.998], [6.668, 9.669, 1.708], [1.432, 4.096, 6.637], [6.285, 2.124, 3.926], [8.45, 0.385, 6.175], [5.508, 8.726, 7.953], [6.957, 6.271, 8.186], [3.038, 9.002, 5.194], [7.03, 10.037, 4.132], [4.033, 7.016, 7.059], [2.199, 9.852, 3.051], [10.196, 10.032, 3.932], [6.053, 6.995, 0.482], [9.332, 5.84, 2.633], [8.345, 7.831, 4.813], [8.725, 1.554, 2.487], [3.073, 6.449, 4.63], [0.23, 10.189, 0.872], [4.306, 2.47, 9.766], [1.179, 2.612, 9.244], [5.49, 4.669, 0.896], [2.725, 4.018, 0.552]], "Ti": [[5.363, 2.909, 7.72], [3.359, 4.819, 3.774], [9.853, 3.31, 9.285], [4.675, 2.907, 1.157], [5.903, 6.359, 6.715], [5.291, 6.18, 2.039], [6.631, 1.004, 5.554], [3.016, 7.996, 3.62], [6.902, 5.521, 9.841], [7.687, 8.08, 1.152], [3.077, 5.477, 6.912], [1.555, 10.25, 4.969], [7.064, 1.065, 2.6], [0.191, 5.351, 6.851]]}}, "structure_relaxed_by_dft": {"cubic_cell_side_angstrom": 10.285, "positions_angstrom": {"Al": [[2.384, 2.61, 6.028], [8.312, 5.976, 4.214], [6.721, 8.293, 4.19], [0.716, 6.131, 2.429], [4.368, 8.875, 6.473], [4.904, 9.648, 1.51], [10.075, 1.597, 1.322], [1.686, 3.482, 1.886], [2.746, 5.812, 0.169], [10.066, 6.526, 9.8], [7.295, 2.427, 9.859], [9.656, 9.662, 9.675], [2.926, 1.29, 2.945], [9.789, 1.197, 7.107], [2.805, 3.236, 9.129], [3.981, 8.532, 9.019], [8.771, 4.262, 2.007], [6.334, 9.859, 9.037], [0.483, 9.266, 2.4], [9.208, 9.304, 5.209], [6.442, 3.898, 4.529], [1.146, 8.626, 7.697]], "O": [[3.441, 3.103, 2.68], [4.84, 9.687, 10.077], [6.417, 2.147, 1.108], [6.885, 7.073, 2.888], [9.195, 8.445, 1.911], [9.224, 2.762, 7.686], [8.074, 4.103, 0.341], [3.426, 3.983, 5.339], [5.247, 4.883, 3.483], [3.466, 6.072, 1.995], [0.952, 1.444, 6.119], [1.403, 1.779, 2.154], [9.925, 5.167, 8.694], [4.957, 4.767, 7.168], [4.377, 0.934, 2.033], [6.368, 2.853, 6.16], [8.432, 6.597, 0.145], [1.39, 6.743, 7.119], [8.963, 1.736, 10.095], [6.541, 1.287, 8.613], [9.547, 5.558, 5.417], [1.259, 7.693, 2.922], [7.837, 4.219, 3.49], [6.522, 3.769, 8.89], [0.085, 0.02, 8.241], [4.555, 8.313, 2.627], [1.01, 6.071, 0.677], [6.856, 5.51, 5.387], [2.814, 1.435, 4.701], [5.199, 0.267, 6.174], [3.45, 2.575, 7.503], [0.166, 8.08, 9.148], [0.48, 9.042, 6.075], [5.6, 7.926, 5.451], [7.891, 9.262, 9.751], [2.867, 9.167, 7.791], [1.523, 4.732, 3.126], [2.838, 5.014, 8.71], [10.237, 3.489, 1.299], [3.295, 7.356, 9.993], [6.666, 9.672, 1.704], [1.442, 4.115, 6.581], [6.264, 2.129, 3.934], [8.46, 0.39, 6.158], [5.488, 8.705, 7.97], [6.959, 6.275, 8.193], [3.062, 9.03, 5.182], [7.001, 10.047, 4.133], [4.025, 6.99, 7.013], [2.207, 9.851, 3.037], [10.21, 10.036, 3.929], [6.052, 7.007, 0.475], [9.33, 5.844, 2.654], [8.341, 7.841, 4.807], [8.71, 1.548, 2.48], [3.06, 6.454, 4.611], [0.237, 10.194, 0.866], [4.348, 2.52, 9.742], [1.179, 2.599, 9.25], [5.492, 4.68, 0.866], [2.732, 4.0, 0.559]], "Ti": [[5.369, 2.912, 7.742], [3.369, 4.825, 3.768], [9.859, 3.304, 9.263], [4.681, 2.941, 1.161], [5.902, 6.37, 6.729], [5.289, 6.209, 2.026], [6.623, 1.013, 5.562], [3.011, 8.008, 3.62], [6.912, 5.504, 9.845], [7.689, 8.074, 1.151], [3.098, 5.436, 6.916], [1.557, 10.256, 4.977], [7.045, 1.065, 2.602], [0.205, 5.375, 6.849]]}}, "run_times": ["melt and quench on the learned potential PET-MAD-S 1.6, 3 runs (97 atoms): 4,388 to 8,118 s each on 4 vCPUs (AMD EPYC).", "r²SCAN+rVV10 relaxation in VASP, 6 runs (97 atoms): 551 to 2,260 s each on 16 vCPUs (AMD EPYC, Intel Xeon).", "r²SCAN response to a field in VASP, 4 runs (97 atoms): 695 to 1,225 s each on 16 vCPUs (AMD EPYC, Intel Xeon).", "r²SCAN+rVV10 force constants in VASP, 4 runs (97 atoms): 484 to 1,471 s each on 16 vCPUs (AMD EPYC, Intel Xeon).", "r²SCAN+rVV10 elastic constants in VASP, 6 runs (97 atoms): 573 to 1,607 s each on 16 vCPUs (AMD EPYC, Intel Xeon).", "HSE06 levels in VASP, 4 runs (97 atoms): 101 to 174 s each on 16 vCPUs (AMD EPYC, Intel Xeon).", "r²SCAN optical spectrum in VASP, 4 runs (97 atoms): 309 to 544 s each on 16 vCPUs (AMD EPYC, Intel Xeon).", "melt and quench on the learned potential PET-MAD-S 1.6 (with VASP's single points, to correct its pressure), 3 runs (97 atoms): 3,402 to 4,577 s each on 4 vCPUs (AMD EPYC, Intel Xeon)."]}